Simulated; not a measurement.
{"formula": "Bi2Se2S", "space_group": "R3m", "property": "second-order optical susceptibility", "method": {"name": "r²SCAN perturbation theory to third order, for the electrons at low frequency with the ions held, on the structure from r²SCAN+rVV10", "program": "The DFT code, with our own scripts for the figures over directions", "known_error": "In our tests on CdTe, ZnGeP₂, GaAs and ZnO, whose gaps in r²SCAN are under 1.5 eV, the largest entries were 1.2, 1.2, 1.35 and 3.2 times those measured with infrared light (ZnO's by Zu et al., arXiv:2304.14532), and a smaller entry was far rougher."}, "notes": ["The response has local fields but no excitons, and keeps r²SCAN's own gap, which is about 0.9 eV on its k-mesh, though a mesh can miss the band edges.", "d is half of χ⁽²⁾, in Voigt's notation with x along a and z along c. Symmetry, and Kleinman's at low frequency, gives the entries that aren't listed, and all change sign in the inverted crystal.", "A powder's d is Kurtz and Perry's root mean square over orientations, which ignores phase matching. The largest d is a size, without its sign.", "If spin–orbit coupling, which this response leaves out, makes the real gap narrower than r²SCAN's is without it, the electrons' response is probably larger, and if it closes or inverts the gap these values don't hold.", "Where a cation has a lone pair, as Pb, Bi and Sn can, r²SCAN can greatly overstate the polar distortion, as it did in PbTiO₃ and Sn₂P₂S₆.", "The tests that give the known error had no compound of Bi.", "The remaining notes are on the crystal's structure and ground state.", "The ground state's two gaps alone don't show whether spin–orbit coupling has inverted the bands.", "Without spin–orbit coupling, the gap in r²SCAN+rVV10 of a compound of Pb, Bi or Po can be far wider than the real one, as it is in PbTe and Bi₂Te₃.", "With spin–orbit coupling a gap in r²SCAN+rVV10 is usually too narrow, unless the bands are inverted, so it needn't be nearer the real one than the gap without."], "values": {"powder_d_pm_per_V": 93.8, "largest_d_with_pump_and_harmonic_polarised_alike_pm_per_V": 138, "light_polarised_for_that_d": "at θ = 66° from z and φ = −30° from x", "d_pm_per_V": {"d22": 98.8, "d31": 59.2, "d33": 36.5}, "refractive_indices_for_light_polarised": {"across c": 4.053, "along c": 3.131}, "miller_ratio_pm_per_V": 0.041}, "structure": {"cell": {"a": 4.104, "c": 28.899}, "sites": [["Bi", "3a", 0, 0, 0], ["Bi", "3a", 0, 0, 0.1981], ["Se", "3a", 0, 0, 0.3876], ["Se", "3a", 0, 0, 0.5985], ["S", "3a", 0, 0, 0.8168]], "relaxed_in": "r²SCAN+rVV10", "starting_structure": "a calculated one from the Open Quantum Materials Database"}, "ground_state": {"method": "r²SCAN+rVV10", "program": "dft", "energy_above_hull_meV_per_atom": 23, "magnetic_order": "none"}, "notes_on_the_results": {"notes": ["Miller's ratio is the powder's d over the cube of the mean linear susceptibility. The run bounds its own numerical error at 0.08 pm/V in an entry of d.", "The remaining notes are on the crystal's structure and ground state.", "The crystal lies 23 meV per atom above another structure of this formula, one built by analogy with a form of Bi₂Te₂S, in space group R-3m."]}, "run_times": {"this_property": ["r²SCAN DFPT Raman tensors and χ⁽²⁾ with their ground state (5 atoms, 6×6×6 k-mesh, 12×12×12 k-mesh for the density and further k-points of its own for the field's response): 4.9 min on 16 vCPUs (AMD EPYC)."]}}